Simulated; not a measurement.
{"formula": "Al2GeO4F2", "space_group": "Pnma", "property": "Raman spectrum", "method": {"name": "harmonic modes at Γ, from force constants, Born charges and Raman tensors by perturbation theory in r²SCAN, with Placzek's formula for a powder's areas at 532 nm and 300 K, off resonance", "program": "The DFT code, with our own scripts for the modes, their symmetries and their areas", "known_error": "In our tests on 40 insulators, half of 110 measured Raman lines were met within 1.4%, and nine in ten within 7%; the line of largest area was the one that is measured strongest in 8 of 10 crystals (whose spectra we took from memory), and no efficiency was set against a measured one."}, "notes": ["Strongest means of largest area. Widths aren't calculated, and a narrow line may stand taller.", "Only a few kinds of bond are examined in naming a mode's motion, so it may also stretch others.", "The remaining notes are on the crystal's structure and ground state.", "The gap in r²SCAN is typically 20 to 30% too narrow, by our tests."], "values": {"lines_allowed_by_symmetry": 54, "strongest_line_cm-1": 876, "strongest_line_percent_of_area": 36, "strongest_line_efficiency_1e-9_per_cm_per_sr": 48, "total_efficiency_1e-9_per_cm_per_sr": 130, "lines": [{"frequency_cm-1": 139, "symmetry": "Ag", "area_percent_of_strongest": 2, "kinetic_energy_and_motion": "F 73%"}, {"frequency_cm-1": 158, "symmetry": "B1g", "area_percent_of_strongest": "<1", "kinetic_energy_and_motion": "F 79%"}, {"frequency_cm-1": 174, "symmetry": "Ag", "area_percent_of_strongest": 11, "kinetic_energy_and_motion": "Ge 66%, O 20%"}, {"frequency_cm-1": 177, "symmetry": "B3g", "area_percent_of_strongest": "<1", "kinetic_energy_and_motion": "F 47%, Al 27%, O 17%"}, {"frequency_cm-1": 199, "symmetry": "B2g", "area_percent_of_strongest": "<1", "kinetic_energy_and_motion": "Ge 49%, O 33%"}, {"frequency_cm-1": 205, "symmetry": "B3g", "area_percent_of_strongest": "<1", "kinetic_energy_and_motion": "Ge 52%, O 21%"}, {"frequency_cm-1": 220, "symmetry": "B1g", "area_percent_of_strongest": "<1", "kinetic_energy_and_motion": "Ge 53%, O 29%, F 17%"}, {"frequency_cm-1": 225, "symmetry": "Ag", "area_percent_of_strongest": 11, "kinetic_energy_and_motion": "Ge 51%, O 32%"}, {"frequency_cm-1": 230, "symmetry": "B2g", "area_percent_of_strongest": "<1", "kinetic_energy_and_motion": "Ge 47%, O 35%"}, {"frequency_cm-1": 241, "symmetry": "B2g", "area_percent_of_strongest": "<1", "kinetic_energy_and_motion": "F 32%, Ge 30%, O 29%"}, {"frequency_cm-1": 255, "symmetry": "B1g", "area_percent_of_strongest": "<1", "kinetic_energy_and_motion": "F 66%, Al 16%"}, {"frequency_cm-1": 260, "symmetry": "B3g", "area_percent_of_strongest": "<1", "kinetic_energy_and_motion": "F 61%, Al 23%"}, {"frequency_cm-1": 265, "symmetry": "B2g", "area_percent_of_strongest": 2, "kinetic_energy_and_motion": "F 59%, O 20%"}, {"frequency_cm-1": 269, "symmetry": "Ag", "area_percent_of_strongest": 33, "kinetic_energy_and_motion": "F 73%, O 17%"}, {"frequency_cm-1": 293, "symmetry": "Ag", "area_percent_of_strongest": 7, "kinetic_energy_and_motion": "O 38%, F 25%, Al 21%"}, {"frequency_cm-1": 295, "symmetry": "B1g", "area_percent_of_strongest": "<1", "kinetic_energy_and_motion": "Al 70%, F 26%"}, {"frequency_cm-1": 312, "symmetry": "B2g", "area_percent_of_strongest": "<1", "kinetic_energy_and_motion": "F 46%, O 45%"}, {"frequency_cm-1": 316, "symmetry": "B3g", "area_percent_of_strongest": "<1", "kinetic_energy_and_motion": "F 48%, O 31%"}, {"frequency_cm-1": 322, "symmetry": "B2g", "area_percent_of_strongest": 4, "kinetic_energy_and_motion": "O 34%, Al 27%, F 25%"}, {"frequency_cm-1": 336, "symmetry": "Ag", "area_percent_of_strongest": 3, "kinetic_energy_and_motion": "O 67%, F 18%"}, {"frequency_cm-1": 355, "symmetry": "B1g", "area_percent_of_strongest": "<1", "kinetic_energy_and_motion": "Al 51%, O 28%, F 19%"}, {"frequency_cm-1": 369, "symmetry": "B3g", "area_percent_of_strongest": "<1", "kinetic_energy_and_motion": "Al 57%, O 26%, F 17%"}, {"frequency_cm-1": 372, "symmetry": "B1g", "area_percent_of_strongest": "<1", "kinetic_energy_and_motion": "O 75%"}, {"frequency_cm-1": 393, "symmetry": "Ag", "area_percent_of_strongest": 16, "kinetic_energy_and_motion": "O 84%"}, {"frequency_cm-1": 424, "symmetry": "B2g", "area_percent_of_strongest": "<1", "kinetic_energy_and_motion": "O 78%"}, {"frequency_cm-1": 433, "symmetry": "B3g", "area_percent_of_strongest": "<1", "kinetic_energy_and_motion": "O 41%, Al 37%"}, {"frequency_cm-1": 434, "symmetry": "Ag", "area_percent_of_strongest": 2, "kinetic_energy_and_motion": "O 51%, Al 33%"}, {"frequency_cm-1": 446, "symmetry": "B2g", "area_percent_of_strongest": 1, "kinetic_energy_and_motion": "O 42%, Al 29%, F 20%"}, {"frequency_cm-1": 457, "symmetry": "B3g", "area_percent_of_strongest": "<1", "kinetic_energy_and_motion": "O 63%, Al 23%"}, {"frequency_cm-1": 465, "symmetry": "B1g", "area_percent_of_strongest": "<1", "kinetic_energy_and_motion": "O 45%, F 32%, Al 21%"}, {"frequency_cm-1": 465, "symmetry": "B3g", "area_percent_of_strongest": 2, "kinetic_energy_and_motion": "Al 50%, O 41%"}, {"frequency_cm-1": 479, "symmetry": "B2g", "area_percent_of_strongest": "<1", "kinetic_energy_and_motion": "Al 75%"}, {"frequency_cm-1": 483, "symmetry": "Ag", "area_percent_of_strongest": 2, "kinetic_energy_and_motion": "Al 40%, O 35%, F 26%"}, {"frequency_cm-1": 508, "symmetry": "B1g", "area_percent_of_strongest": "<1", "kinetic_energy_and_motion": "Al 70%, O 20%"}, {"frequency_cm-1": 522, "symmetry": "B1g", "area_percent_of_strongest": "<1", "kinetic_energy_and_motion": "O 89%"}, {"frequency_cm-1": 523, "symmetry": "Ag", "area_percent_of_strongest": 9, "kinetic_energy_and_motion": "Al 80%"}, {"frequency_cm-1": 559, "symmetry": "B2g", "area_percent_of_strongest": "<1", "kinetic_energy_and_motion": "O 79%, Al 18%"}, {"frequency_cm-1": 566, "symmetry": "Ag", "area_percent_of_strongest": 4, "kinetic_energy_and_motion": "Al 51%, F 41%; stretches Al–F"}, {"frequency_cm-1": 567, "symmetry": "B3g", "area_percent_of_strongest": "<1", "kinetic_energy_and_motion": "O 49%, Al 25%, F 22%"}, {"frequency_cm-1": 579, "symmetry": "B1g", "area_percent_of_strongest": "<1", "kinetic_energy_and_motion": "F 42%, O 41%, Al 16%; stretches Al–F"}, {"frequency_cm-1": 582, "symmetry": "Ag", "area_percent_of_strongest": 1, "kinetic_energy_and_motion": "O 51%, Al 30%"}, {"frequency_cm-1": 584, "symmetry": "B2g", "area_percent_of_strongest": "<1", "kinetic_energy_and_motion": "Al 66%, O 17%"}, {"frequency_cm-1": 607, "symmetry": "B3g", "area_percent_of_strongest": "<1", "kinetic_energy_and_motion": "O 82%"}, {"frequency_cm-1": 638, "symmetry": "B2g", "area_percent_of_strongest": "<1", "kinetic_energy_and_motion": "F 59%, O 21%, Al 18%; stretches Al–F"}, {"frequency_cm-1": 652, "symmetry": "B3g", "area_percent_of_strongest": "<1", "kinetic_energy_and_motion": "F 48%, O 28%, Al 23%; stretches Al–F"}, {"frequency_cm-1": 684, "symmetry": "B1g", "area_percent_of_strongest": "<1", "kinetic_energy_and_motion": "O 70%, Al 26%"}, {"frequency_cm-1": 731, "symmetry": "Ag", "area_percent_of_strongest": 9, "kinetic_energy_and_motion": "O 86%; stretches Ge–O"}, {"frequency_cm-1": 808, "symmetry": "B2g", "area_percent_of_strongest": 6, "kinetic_energy_and_motion": "O 81%; stretches Ge–O"}, {"frequency_cm-1": 845, "symmetry": "Ag", "area_percent_of_strongest": 16, "kinetic_energy_and_motion": "O 92%; stretches Ge–O"}, {"frequency_cm-1": 867, "symmetry": "B3g", "area_percent_of_strongest": 17, "kinetic_energy_and_motion": "O 87%; stretches Ge–O"}, {"frequency_cm-1": 876, "symmetry": "Ag", "area_percent_of_strongest": 100, "kinetic_energy_and_motion": "O 99%; stretches Ge–O"}, {"frequency_cm-1": 879, "symmetry": "B1g", "area_percent_of_strongest": 2, "kinetic_energy_and_motion": "O 87%; stretches Ge–O"}, {"frequency_cm-1": 879, "symmetry": "B2g", "area_percent_of_strongest": "<1", "kinetic_energy_and_motion": "O 91%; stretches Ge–O"}, {"frequency_cm-1": 885, "symmetry": "B2g", "area_percent_of_strongest": 6, "kinetic_energy_and_motion": "O 83%; stretches Ge–O"}], "optical_modes_by_where_symmetry_allows_them": {"Raman": "15Ag + 12B1g + 15B2g + 12B3g", "infrared": "14B1u + 11B2u + 14B3u", "neither Raman nor infrared": "12Au"}, "mean_electronic_permittivity": 2.75}, "structure": {"cell": {"a": 8.988, "b": 8.529, "c": 4.758}, "sites": [["Al", "8d", 0.131, 0.082, 0.093], ["Ge", "4c", 0.4399, 0.25, 0.9003], ["O", "4c", 0.0345, 0.25, 0.2786], ["O", "4c", 0.2462, 0.25, 0.9563], ["O", "8d", 0.0088, 0.5838, 0.2063], ["F", "8d", 0.249, 0.5534, 0.8959]], "relaxed_in": "r²SCAN", "starting_structure": "a measured one from the Crystallography Open Database"}, "ground_state": {"method": "r²SCAN", "program": "dft", "energy_above_hull_meV_per_atom": 0, "magnetic_order": "none"}, "notes_on_the_results": {"notes": ["In the vibration at 876 cm⁻¹, with the largest move of an atom taken as 0.1 Å, the first-order changes of length include +0.07 to +0.10 Å for Ge–O (1.75 to 1.76 Å long) and −0.07 to −0.04 Å for Al–O (1.87 to 1.90 Å long, and changing most at 1.90).", "For the three strongest lines, the sites with at least 15% of the kinetic energy are: O3 (58%) and O1 (27%) in the Ag line at 876 cm⁻¹; F (73%) in the Ag line at 269 cm⁻¹; O3 (86%) in the B3g line at 867 cm⁻¹. An element's sites are numbered in the structure's order.", "A separate calculation of its harmonic spectrum, by frozen waves, found no imaginary mode at its own wavevectors."]}, "run_times": {"this_property": ["r²SCAN DFPT Γ-point phonons, permittivity and Born charges with their ground state (36 atoms, 24 k-points, further k-points of its own for the field's response): 81 s on 16 vCPUs (AMD EPYC).", "r²SCAN DFPT Raman tensors and χ⁽²⁾ with their ground state (36 atoms, 16 k-points, 45-point k-mesh for the density and further k-points of its own for the field's response): 94 s on 16 vCPUs (AMD EPYC).", "Together these used 47 vCPU-minutes."]}}